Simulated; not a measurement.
{"formula": "Hf3Co2", "space_group": "C2/m", "property": "magnetocrystalline anisotropy and orbital moments", "method": {"name": "r²SCAN with spin–orbit coupling, in the projected form, by second variation, summed by tetrahedra, without the spins' canting", "program": "dft", "known_error": "On 20 ferromagnetic metals in our tests, given their measured structures and orders, it had the measured easy direction for 16 and the anisotropy constant within a factor of two for 10, but another order can reverse its sign. r²SCAN has no unique form for spins that can tilt. On 60 random magnets with small cells, in the DFT code but with smearing, older PAW data and coarser k-meshes, the spin–orbit part in its multicollinear form, which we trust less, differed from the projected form's by a median of 21%, and had the other sign for 6."}, "notes": ["With so heavy an element, second variation can be a third off a self-consistent result.", "The anisotropy is for 0 K, and includes the dipolar energy. We haven't tested the orbital moments against measurements.", "The remaining notes are on the crystal's structure and ground state.", "r²SCAN puts the magnetic metals Cr, Fe and Co too low in energy beside many of their compounds, so one that has been made can seem unstable, most of all where that element is among its competing phases.", "r²SCAN can give a metal moments that are too large, or that the real one lacks, and can choose the wrong order."], "structure": {"cell": {"a": 12.753, "b": 3.178, "c": 8.848, "beta": 106.07}, "sites": [["Hf", "4i", 0.092, 0, 0.1643], ["Hf", "4i", 0.3503, 0, 0.1208], ["Hf", "4i", 0.3661, 0, 0.502], ["Co", "4i", 0.0309, 0, 0.6569], ["Co", "4i", 0.2498, 0, 0.73]], "relaxed_in": "r²SCAN", "starting_structure": "a calculated one, made by putting other elements into a structure from the Materials Project or the Crystallography Open Database and relaxing it with the learned potential PET-OMat"}, "values": {"anisotropy_constant_MJ_per_m3": 0.45, "anisotropy_energy_meV_per_magnetic_atom": 0.12, "easy_axis": "[1 0 0.19]", "hard_axis": "[0.10 0 1]", "direction_is_clear_of_the_k_point_error": true, "orbital_moments_μB": {"spins along [1 0 0.19]": {"Hf1": -0.011, "Hf2": -0.003, "Co1": 0.053, "Co2": 0.049}, "spins along b": {"Hf1": -0.003, "Hf2": -0.012, "Co1": 0.037, "Co2": 0.032}}}, "ground_state": {"method": "r²SCAN", "program": "dft", "energy_above_hull_meV_per_atom": 95, "magnetic_order": "ferrimagnetic", "kind_of_order_is_decided_in_this_method": false}, "notes_on_the_results": {"notes": ["In the calculated order, spins are parallel out to 2.67 Å, and opposed in all of the Co1–Co2 pairs at 2.68 Å and in none of the Co1–Co1 pairs at 3.18 Å. An element's sites are numbered as they come in the structure. The real crystal's pattern can be another.", "Spin–orbit coupling is added to the collinear state by second variation. In r²SCAN the spin moments within atomic spheres are Hf1 0.04, Hf2 0.04, Co1 0.88, Co2 −0.74 μB.", "The easiest direction is [1 0 0.19]. Spins along b cost 0.122 meV per magnetic atom more, and along [0.10 0 1], the hardest, 0.176. The barrier between the first two is K = 0.45 MJ/m³, to within about 0.10 from the k-points and how they are summed.", "In meV per magnetic atom, the energy along b less that along [1 0 0.19] is made of +0.072 from spin–orbit coupling in second variation with smearing, +0.054 from removing the smearing and −0.005 from the dipolar fields between the atoms (without a sample's shape). Half the change in each element's spin–orbit energy is Hf +0.050, Co +0.038. That splits what two elements cause together equally between them, and would add up to the first part if second order were exact. The shares leave out what removing the smearing adds, so they are at best a rough guide to which element causes the anisotropy.", "Orbital moments are means over a site's atoms, projected on orthogonalised (Löwdin) atomic orbitals, in second variation, and positive where parallel to the atom's spin.", "The dipolar part is summed over the spin density of the run without spin–orbit coupling. It leaves out each atom's field on itself, taking an atom to be all the points that lie nearest to it. With touching spheres as the atoms, it would be −0.004 meV per magnetic atom, in place of −0.005.", "In its projected form, r²SCAN sees the spin density only along the direction that is being tested, so a tilt of the spins away from that direction has no exchange field. Symmetry lets the spins cant when they lie along some of these directions. The projected form leaves out the energy of that canting, which can exceed the whole anisotropy, and reverse its sign.", "The finest k-mesh has 6,480 points. The directions' energies are summed on it by tetrahedra, which have no smearing but converge more slowly with the k-mesh. The density, the spin and orbital moments and the elements' shares have a Gaussian smearing of 0.1 eV. The PAW data and the cutoff, of 561 eV, are the defaults of the DFT code."]}, "run_times": {"this_property": ["r²SCAN single point (10 atoms, 240 k-points, spin-polarised): 38 s on 8 vCPUs (Intel Xeon).", "NumPy and SciPy, dipolar sum over the spin density: 4 s on 8 vCPUs (Intel Xeon).", "r²SCAN single point with force-theorem magnetic anisotropy, continued from the converged state, 2 runs (10 atoms, 240 k-points, spin-polarised): 6.2 min (1,920-point k-mesh for the non-self-consistent bands) and 22 min (6,480-point k-mesh for the non-self-consistent bands) on 8 vCPUs (Intel Xeon).", "Together these used 3.8 vCPU-hours."]}}